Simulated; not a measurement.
{"formula": "MnSiTe3", "space_group": "R-3", "property": "relaxed structure and formation energy", "method": {"name": "r²SCAN+rVV10", "program": "dft", "known_error": "On layered crystals in our tests, it missed measured formation enthalpies by 0.08 eV per atom and volumes by 1.9% on average. Its competing phases and elements may have used any of our builds. Put on one zero, their energies agreed within 0.13 meV per atom in nine of ten, but about one magnetic run in fifty ended in another state."}, "notes": ["A learned potential took the relaxation's first steps, and DFT finished it. No distortion of lower symmetry was looked for, except any that an order of spins or orbitals brings, so the crystal may be unstable against one.", "The values with spin–orbit coupling rest on a further run, with no atom moved and the spins started along c. All the others leave it out.", "The hull is built from a list of measured and predicted phases of these elements, in the same method. Most of those were relaxed by a learned potential and then loosely by DFT, which in a few left the potential's cell as it was.", "In our tests the cohesive energies of 22 transition metals missed by 0.4 eV per atom on average, and a compound carries its elements' errors in proportion.", "The states at the Fermi level are averaged over about 0.1 eV.", "Our list of phases has no other structure of this formula, so none was compared.", "r²SCAN+rVV10 can give a metal moments that are too large, or that the real one lacks, and can choose the wrong order."], "caution": "Some of these results are doubtful; see the notes after them.", "values": {"formation_energy_eV_per_atom": -0.294, "energy_above_hull_meV_per_atom": 0, "cohesive_energy_eV_per_atom": 3.45, "band_gap_eV": 0.0, "states_at_fermi_level_per_eV_per_atom": 0.37, "unenhanced_sommerfeld_coefficient_mJ_per_K2_per_mol_of_atoms": 0.88, "density_g_per_cm3": 5.5, "volume_Å3_per_atom": 28.11, "magnetic_order": "ferromagnetic", "kind_of_order_is_decided_in_this_method": true, "net_moment_μB_per_formula_unit": 4.0, "formation_energy_with_spin_orbit_eV_per_atom": -0.288, "band_gap_with_spin_orbit_eV": 0.0, "states_at_fermi_level_with_spin_orbit_per_eV_per_atom": 0.39, "dimensions_of_bonding": 2, "is_polar": false, "nearest_neighbours_Å": {"Si–Si": 2.29, "Si–Te": 2.51, "Mn–Te": 2.84}, "neighbours": {"Mn": "6 Te at 2.84 Å [MnTe₆ octahedron, angles 84 to 99°]", "Si": "1 Si at 2.29 Å and 3 Te at 2.51 Å [SiTe₃, with angles of 114°]", "Te": "1 Si at 2.51 Å and 2 Mn at 2.84 Å"}, "shortest_distances_of_other_pairs_Å": {"Mn–Mn": 3.96}, "lowest_mixture_of_other_formulas": [{"formula": "Si2Te3", "space_group": "P1", "share_of_atoms": 0.5, "formation_energy_eV_per_atom": -0.097, "structure_is_from": "our own calculations"}, {"formula": "MnTe2", "space_group": "P-3m1", "share_of_atoms": 0.3, "formation_energy_eV_per_atom": -0.41, "structure_is_by_analogy": true}, {"formula": "MnTe", "space_group": "P4/nmm", "share_of_atoms": 0.2, "formation_energy_eV_per_atom": -0.568, "structure_is_from": "our own calculations"}], "energy_above_that_mixture_meV_per_atom": -9}, "structure": {"cell": {"a": 6.856, "c": 20.711}, "sites": [["Mn", "6c", 0, 0, 0.1659], ["Si", "6c", 0, 0, 0.4446], ["Te", "18f", 0.0022, 0.3558, 0.414]], "relaxed_in": "r²SCAN+rVV10", "before_relaxation": {"source": "a calculated one from the Alexandria database", "space_group": "R-3", "cell": {"a": 6.856, "c": 21.857}, "sites": [["Mn", "6c", 0, 0, 0.1664], ["Si", "6c", 0, 0, 0.4473], ["Te", "18f", 0.0007, 0.3589, 0.4187]]}}, "notes_on_the_results": {"notes": ["Through its 6 Te, Mn shares edges with 3 Mn, and corners with 6 Si. Through its 3 Te, Si shares corners with 6 Mn.", "The strongest bonds, judged by their lengths, form layers, and the shortest contact between those is Te–Te at 4.02 Å.", "The formation energy is relative to antiferromagnetic δ-Mn (lower in r²SCAN+rVV10 than its usual form), diamond Si and trigonal Te.", "The MnTe₂ in the mixture lies 5 meV per atom below a measured form, which is in space group Pa-3 (COD 1011352).", "The MnTe in the mixture lies 12 meV per atom below its usual form, which is in space group P6_3/mmc (COD 1537607).", "The relaxed crystal is itself among the listed phases, one built by analogy with a form of CrSiTe₃.", "The Mn ions lie on a symmetry axis and, by a rough count from the net moment, may have their d level partly filled. Uniform strains that split it led to no clearly lower state, but no run started from a Jahn–Teller distortion that alternates from ion to ion. So r²SCAN+rVV10 could have missed a gap that needs such a distortion, or an order of the orbitals or charges."]}, "run_times": {"relaxation_and_ground_state": ["The learned potential PET-OMat, first guess at the structure, which DFT may not use (10 atoms): 12 s on 4 vCPUs (AMD EPYC).", "r²SCAN+rVV10 single point, 2 runs (10 atoms, spin-polarised): 10 s (50 k-points) and 11 s (81 k-points, light settings) on 4 vCPUs (AMD EPYC).", "r²SCAN+rVV10 single point, 14 runs (spin-polarised, light settings): from 10 s (10 atoms, 196 k-points) to 26 s (20 atoms, 100 k-points) on 16 vCPUs (AMD EPYC), summing to 3.5 min.", "r²SCAN+rVV10 relaxation, 6 runs (spin-polarised): from 27 s (10 atoms, 400 k-points, 4 steps) to 88 s (20 atoms, 168 k-points, 5 steps) on 16 vCPUs (AMD EPYC), summing to 5.9 min.", "r²SCAN+rVV10 single point with band energies, 3 runs (10 atoms, 400 k-points, spin-polarised): from 20 s (bands at 33 k-points) to 33 s (bands at 138 k-points) on 16 vCPUs (AMD EPYC), summing to 75 s.", "r²SCAN+rVV10 single point with density of states (10 atoms, 81 k-points, 648-point k-mesh for the density of states, spin-polarised): 23 s on 16 vCPUs (AMD EPYC).", "r²SCAN+rVV10+SOC single point with density of states (10 atoms, 81 k-points, 648-point k-mesh for the density of states): 3.3 min on 16 vCPUs (AMD EPYC).", "Together these used 3.9 vCPU-hours."]}}